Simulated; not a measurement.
{"formula": "K2LiCrSe4", "space_group": "Fddd", "property": "electric field gradients and quadrupole couplings", "method": {"name": "r²SCAN+rVV10", "program": "dft", "known_error": "In our tests on 74 crystals, none a known magnet or with a U, 83 quadrupole couplings lay typically 10% from the measured ones, but small ones can be far off, and in four salts with nearly degenerate d orbitals Fe's Mössbauer splittings were mostly 1.6 to 3 times too large."}, "notes": ["The gradients are for atoms at rest. Vzz is the tensor's principal value of largest size. A coupling is the size of eQVzz/h, for the isotope's tabulated quadrupole moment Q (Stone, IAEA, INDC(NDS)-0833, 2021).", "The gradients are those of the magnetic state, whose order, uneven filling of the orbitals or slight distortion can give a site a gradient or an asymmetry that the structure's symmetry forbids. Where it makes a site's atoms differ, the largest is given. An NQR line leaves out the hyperfine field of that order, which would split it.", "The remaining notes are on the crystal's structure and ground state.", "Without a U, r²SCAN+rVV10 can turn an insulating sulfide or selenide with moments into a metal, as r²SCAN did GaV₄S₈ in our tests, though most such metals had no gap in HSE06 either.", "r²SCAN+rVV10 can give a metal moments that are too large, or that the real one lacks, and can choose the wrong order."], "caution": "Some of these results are doubtful; see the notes after them.", "structure": {"origin_choice": 2, "cell": {"a": 5.997, "b": 12.708, "c": 22.832}, "sites": [["K", "16g", 0.125, 0.125, 0.4449], ["Li", "8a", 0.125, 0.125, 0.125], ["Cr", "8b", 0.125, 0.125, 0.625], ["Se", "32h", 0.0922, 0.2722, 0.9322]], "relaxed_in": "r²SCAN+rVV10", "starting_structure": "a calculated one, made by putting other elements into a structure from the Materials Project or the Crystallography Open Database and relaxing it with the learned potential PET-OMat"}, "values": {"sites": {"K": {"Vzz_1e21_V_per_m2": 0.89, "asymmetry": 0.28, "isotope": "39K", "quadrupole_coupling_size_MHz": 1.3, "highest_NQR_line_MHz": 0.659}, "Li": {"Vzz_1e21_V_per_m2": -0.04, "asymmetry": 0.23, "Vzz_axis": "along a", "isotope": "7Li", "quadrupole_coupling_size_MHz": 0.042, "highest_NQR_line_MHz": 0.021}, "Cr": {"Vzz_1e21_V_per_m2": 4.39, "asymmetry": 0.77, "isotope": "53Cr", "quadrupole_coupling_size_MHz": 15.9, "highest_NQR_line_MHz": 8.71}, "Se": {"Vzz_1e21_V_per_m2": -9.16, "asymmetry": 0.83}}}, "ground_state": {"method": "r²SCAN+rVV10", "program": "dft", "energy_above_hull_meV_per_atom": 115, "magnetic_order": "ferromagnetic", "kind_of_order_is_decided_in_this_method": false}, "notes_on_the_results": {"notes": ["At K, Cr and Se, a coarser mesh of k-points may change the gradient by up to a quarter, or by 0.04 × 10²¹ V/m² where it is small.", "Where the asymmetry is near 1, Vzz's sign and axis say little.", "The remaining notes are on the crystal's structure and ground state.", "The magnetic order is undecided, since the lowest states are too close to rank with confidence."]}, "run_times": {"this_property": ["r²SCAN+rVV10 single point with electric field gradients, 2 runs (16 atoms, spin-polarised): 70 s (240 k-points) and 2.0 min (540 k-points) on 16 vCPUs (Intel Xeon)."]}}